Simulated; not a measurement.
{"formula": "Na2CoSe2", "space_group": "Ibam", "property": "dielectric response", "method": {"name": "r²SCAN finite displacements for the vibrations and the Born charges, by forces and Berry phases, and HSE06 perturbation theory for the electronic permittivity, at 0 K, in its magnetic order", "program": "dft", "known_error": "In our tests of this method on magnetic insulators in which HSE06 gave a value, most of them with a U, the electronic permittivity was typically 5% from the measured one (12 crystals, whose mean errors reached 10%), and the static one typically 7% (15, many measured at room temperature, whose mean errors reached 21%)."}, "notes": ["Perturbation theory here doesn't take r²SCAN with spin, so the electronic permittivity is HSE06's, on the same structure.", "The indices and the reflectance, at normal incidence, hold well below the gap and above the vibrations, and the polarisability is by Clausius and Mossotti's relation. A single permittivity is a mean over directions, and the single index and the reflectance follow from the mean electronic permittivity. The principal indices are listed lowest first, and the birefringence is their spread.", "Tensors have x along a and y in the plane of a and b, and a Born tensor is that of the atom at its site's listed position, with a row for each direction of the field.", "The listed frequencies are harmonic, at Γ and transverse, with each degenerate set given once. Stability away from Γ wasn't calculated.", "The remaining notes are on the crystal's structure and ground state.", "r²SCAN can choose the wrong magnetic order, or give one to a crystal that really has none."], "caution": "Some of these results are doubtful; see the notes after them.", "values": {"static_permittivity": 9.5, "electronic_permittivity": 4.78, "ionic_permittivity": 4.72, "refractive_index": 2.19, "principal_refractive_indices": [2.081, 2.113, 2.356], "birefringence": 0.275, "reflectance_below_the_gap": 0.139, "electronic_polarisability_Å3_per_formula_unit": 15.3, "static_permittivity_tensor": [[9.18, 0, 0], [0, 7.31, 0], [0, 0, 12.0]], "electronic_permittivity_tensor": [[4.46, 0, 0], [0, 4.33, 0], [0, 0, 5.55]], "born_charges_e": [{"site": "Na", "mean": 1.18, "tensor": [[1.25, 0.29, 0], [0.03, 1.17, 0], [0, 0, 1.11]]}, {"site": "Co", "mean": 1.43, "tensor": [[1.06, 0, 0], [0, 0.97, 0], [0, 0, 2.26]]}, {"site": "Se", "mean": -1.89, "tensor": [[-1.78, -0.6, 0], [-0.6, -1.65, 0], [0, 0, -2.24]]}], "infrared_active_frequencies_cm-1": [91, 98, 106, 131, 132, 163, 173, 210, 229, 236], "permittivity_that_each_adds": [0.0, 0.01, 1.49, 0.88, 0.25, 0.6, 0.54, 0.66, 0.19, 0.09], "other_optical_frequencies_cm-1": [73, 89, 95, 97, 100, 103, 129, 136, 139, 144, 161, 163, 166, 189, 193, 198, 247], "highest_polar_longitudinal_frequency_cm-1": 253}, "structure": {"cell": {"a": 6.499, "b": 11.786, "c": 5.984}, "sites": [["Na", "8j", 0.1632, 0.3591, 0], ["Co", "4a", 0, 0, 0.25], ["Se", "8j", 0.2097, 0.1127, 0]], "relaxed_in": "r²SCAN", "starting_structure": "a calculated one from the Materials Project"}, "ground_state": {"method": "r²SCAN", "program": "dft", "energy_above_hull_meV_per_atom": 0, "magnetic_order": "antiferromagnetic"}, "notes_on_the_results": {"notes": ["Of the 4.72 that the ions add to the mean permittivity, 1.49 comes from the vibration at 106 cm⁻¹ (kinetic energy 82% Na and 11% Se), 0.88 from that at 131 cm⁻¹ (74% Na and 26% Se) and 0.66 from that at 210 cm⁻¹ (71% Co and 29% Se). The polar vibrations' mean frequency, weighted by what each adds and taken over inverse squares, is 135 cm⁻¹.", "The lowest optical vibration's kinetic energy is 96% Se, and the highest one's 63% Co and 35% Se.", "Where the gap without exact exchange is narrow or closed, as it is here, HSE06's electronic permittivity can be far off.", "The structure's symmetry forbids piezoelectricity.", "For comparison, the crystal was relaxed again and calculated wholly in PBEsol, with a U of 3.32 eV on Co. Its volume there is 0.5% smaller. Its gap on the k-mesh is then 1.67 eV. That gives a mean electronic permittivity of 6.07 and a static one of 11.2, with the lowest vibration at 71 cm⁻¹. That relaxation, and any run in PBEsol with phonons or Berry phases, count in this record's times, but not in its values.", "The remaining notes are on the crystal's structure and ground state.", "Without a U, the gap in r²SCAN of a compound with moments on an open d shell can be several times too narrow."]}, "run_times": {"this_property": ["r²SCAN finite-difference Γ-point phonons with their ground state (10 atoms, 120 k-points, spin-polarised): 4.5 min on 16 vCPUs (AMD EPYC).", "r²SCAN single point with Berry-phase polarisation, 11 runs (10 atoms, 7×7×7 k-mesh, spin-polarised): 13 to 86 s each on 16 vCPUs (AMD EPYC), summing to 10 min.", "HSE06 single point (10 atoms, 32 k-points, spin-polarised): 41 s on 16 vCPUs (AMD EPYC).", "HSE06 DFPT permittivity and Born charges with their ground state (10 atoms, 32 k-points, further k-points of its own for the field's response, spin-polarised): 3.9 min on 32 vCPUs (AMD EPYC).", "PBEsol+U single point, 5 runs (10 atoms, spin-polarised): from 9 s (32 k-points, light settings) to 32 s (200 k-points) on 4 vCPUs (AMD EPYC), summing to 78 s.", "PBEsol+U search for the lowest filling of the orbitals, 2 runs (10 atoms, 16 k-points, spin-polarised, light settings): 8 to 19 s each on 4 vCPUs (AMD EPYC).", "PBEsol+U relaxation (10 atoms, 48 k-points, spin-polarised, 5 steps): 23 s on 4 vCPUs (AMD EPYC).", "PBEsol+U single point with band energies, 2 runs (10 atoms, 200 k-points, spin-polarised): 13 s (bands at 67 k-points) and 20 s (bands at 73 k-points) on 16 vCPUs (AMD EPYC).", "PBEsol+U single point with band energies (10 atoms, 200 k-points, bands at 17 k-points, spin-polarised): 27 s on 4 vCPUs (AMD EPYC).", "PBEsol+U DFPT Γ-point phonons, permittivity and Born charges with their ground state (10 atoms, 72 k-points, further k-points of its own for the field's response, spin-polarised): 98 s on 16 vCPUs (AMD EPYC).", "Together these used 6.9 vCPU-hours."]}}